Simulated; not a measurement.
{"property": "energy of a planar fault", "host": "GaN", "host_structure": "zinc-blende", "fault": "twin lamella three spacings thick on (1 1 1)", "series": ["The twin lamella three spacings thick on (1 1 1) in zinc-blende crystals", "Planar faults in zinc-blende GaN"], "definition": "The energy is the excess over the perfect crystal, for each unit of the fault's area. The energy is the whole inclusion's, with both its faces. A negative energy means that the faulted crystal lies below the perfect one.", "method": "r²SCAN, with plane waves and PAW, in a periodic cell of 42 atoms with no vacuum, and one fault in its 55 Å. The stacking defines the structure, so none was searched for. The atoms and the cell relaxed along the normal, keeping the threefold symmetry. The plane waves faded out smoothly about a cutoff of 510 eV, with Gaussian smearing of 0.01 eV, and energies are taken to zero width. It was relaxed on 9×9×1 k-points, and its energy is on 14×14×1. The DFT code's search for lower electronic states ran on each final structure, and included magnetic ones. HSE06, PBEsol and LDA repeated it as single points on r²SCAN's structures, at 480, 480 and 480 eV. The structures were scaled by 1.000 for PBEsol and 0.991 for LDA, which brings the pure host to that functional's own volume. HSE06 took the coarser mesh, and its energies add r²SCAN's change from that to the finer one. TASK gave band edges alone. There is no spin–orbit coupling, and no vibration or temperature. Neighbours are listed out to 2.38 Å, or to 1.22 times the nearest one's distance if that is more.", "known_errors": "Against measured intrinsic, I2 and single Shockley faults in 20 semiconductors, the median error was 10% (6 mJ/m²) in r²SCAN, 11% in HSE06, 18% in PBEsol and 29% in LDA. r²SCAN missed by a factor of 1.7 to 4.6 in ZnO, where it was low, and in GaN, InN, BeO, ZnS and ZnSe, where it was high. Other stackings' energies weren't checked. Cells half as long again moved 14 faults' energies by 1.2 mJ/m² (0.5%) on average, and at most by 9 (2.5%).", "fault_energy_mJ_per_m2": {"r2SCAN": -54.7, "HSE06": -71.9, "PBEsol": -47.7, "LDA": -46.3}, "agreement": "The methods agree on the sign. They span 25.6, or 46% of their mean size.", "band_edges": {"about": "These are one-electron levels of the repeated cell, with no exciton. Each shift is from the perfect crystal's edge, aligned by the atoms' potentials midway between faults, and a narrowing over the gap means that the bands overlap. r²SCAN looked for the edges at the crystal's valleys and along lines of the plane's zone, and the other functionals took its best k-points, which are in the cell's first two reciprocal vectors. A share is a level's within 6 Å of a fault's middle, where 24% of the atoms lie. A level that the fault binds weakly or repels depends on the faults' spacing, and on the field that their steps of potential leave between them. A shift away from the gap comes from the repetition, and a lone fault has none. Against 12 measured falls of an exciton's energy at stacking faults, HSE06's narrowing had a median error of 23% (0.03 eV). It was within 15% for six of seven faults in 4H-SiC and 78% too large for the (4,1) fault, and 31 to 52% too small in GaN, ZnO and GaAs. Other boundaries' levels weren't checked. Cells half as long again moved five narrowings by 0.02 eV (14%) on average, and more than doubled 3C-SiC's, which is polar.", "HSE06": {"perfect_gap_eV": 3.017, "narrowing_eV": 0.022, "last_filled_level": {"shift_eV": 0.032, "share_near_a_fault": 0.24, "k_in_the_plane": [0.0, 0.0]}, "first_empty_level": {"shift_eV": 0.01, "share_near_a_fault": 0.18, "k_in_the_plane": [0.0, 0.0]}}, "r2SCAN": {"perfect_gap_eV": 2.183, "narrowing_eV": 0.019, "last_filled_level": {"shift_eV": 0.029, "share_near_a_fault": 0.24, "k_in_the_plane": [0.0, 0.0]}, "first_empty_level": {"shift_eV": 0.011, "share_near_a_fault": 0.18, "k_in_the_plane": [0.0, 0.0]}}, "TASK": {"perfect_gap_eV": 2.884, "narrowing_eV": 0.027, "last_filled_level": {"shift_eV": 0.037, "share_near_a_fault": 0.23, "k_in_the_plane": [0.0, 0.0]}, "first_empty_level": {"shift_eV": 0.01, "share_near_a_fault": 0.17, "k_in_the_plane": [0.0, 0.0]}}, "agreement_on_the_narrowing": "The methods agree on the sign. They span 0.008, or 35% of their mean size."}, "rise_in_an_electron's_potential_energy_across_the_fault_towards_the_cation_face_eV": {"r2SCAN": 0.177, "HSE06": 0.191, "PBEsol": 0.163, "LDA": 0.16}, "at_the_fault_r2SCAN": {"energy_for_each_cell_of_the_plane_meV": -29.9, "area_of_that_cell_ang2": 8.76, "on_the_coarser_mesh_mJ_per_m2": -54.7, "expansion_along_the_normal_ang": -0.01, "before_relaxing_mJ_per_m2": -54.2, "layers_by_cubic_or_hexagonal_stacking": "ccccccccchcchcccccccc", "nearest_inequivalent_atoms": [{"element": "Ga", "height_ang": -4.87, "stacking": "hexagonal", "neighbours_ang": "4 N at 1.948", "bader_charge_e": 1.66}, {"element": "N", "height_ang": -2.92, "stacking": "hexagonal", "neighbours_ang": "4 Ga at 1.947", "bader_charge_e": -1.66}, {"element": "Ga", "height_ang": -2.27, "stacking": "cubic", "neighbours_ang": "4 N at 1.948", "bader_charge_e": 1.66}, {"element": "N", "height_ang": -0.33, "stacking": "cubic", "neighbours_ang": "4 Ga at 1.948", "bader_charge_e": -1.66}, {"element": "Ga", "height_ang": 0.32, "stacking": "cubic", "neighbours_ang": "4 N at 1.948", "bader_charge_e": 1.66}, {"element": "N", "height_ang": 2.27, "stacking": "cubic", "neighbours_ang": "4 Ga at 1.948", "bader_charge_e": -1.66}, {"element": "Ga", "height_ang": 2.92, "stacking": "hexagonal", "neighbours_ang": "4 N at 1.948", "bader_charge_e": 1.66}, {"element": "N", "height_ang": 4.87, "stacking": "hexagonal", "neighbours_ang": "4 Ga at 1.947", "bader_charge_e": -1.66}]}, "perfect_crystal_r2SCAN": {"space_group": "F-43m (216)", "unstrained_cell_to_which_the_indices_refer": {"a_ang": 4.499, "b_ang": 4.499, "c_ang": 4.499, "alpha": 90.0, "beta": 90.0, "gamma": 90.0}, "bulk_modulus_at_fixed_shape_and_sites_GPa": 196, "unstrained_gap_eV": 2.18, "atoms": [{"element": "N", "neighbours_ang": "4 Ga at 1.948", "bader_charge_e": -1.66}, {"element": "Ga", "neighbours_ang": "4 N at 1.948", "bader_charge_e": 1.66}]}, "structure_r2SCAN": {"space_group": "P3m1 (156)", "cell_ang": [[3.181, 0.0, 0.0], [1.59, 2.755, 0.0], [0.0, 0.0, 54.533]], "atoms_ang": ["Ga 0.000 0.000 0.004", "N 0.000 0.000 1.953", "Ga 3.181 1.837 2.601", "N 3.181 1.837 4.550", "Ga 1.590 0.918 5.199", "N 1.590 0.918 7.147", "Ga 0.000 0.000 7.796", "N 0.000 0.000 9.744", "Ga 3.181 1.837 10.393", "N 3.181 1.837 12.341", "Ga 1.590 0.918 12.990", "N 1.590 0.918 14.938", "Ga 0.000 0.000 15.587", "N 0.000 0.000 17.536", "Ga 3.181 1.837 18.184", "N 3.181 1.837 20.133", "Ga 1.590 0.918 20.781", "N 1.590 0.918 22.729", "Ga 0.000 0.000 23.379", "N 0.000 0.000 25.326", "Ga 1.590 0.918 25.972", "N 1.590 0.918 27.921", "Ga 3.181 1.837 28.569", "N 3.181 1.837 30.517", "Ga 0.000 0.000 31.167", "N 0.000 0.000 33.114", "Ga 3.181 1.837 33.760", "N 3.181 1.837 35.709", "Ga 1.590 0.918 36.357", "N 1.590 0.918 38.306", "Ga 0.000 0.000 38.954", "N 0.000 0.000 40.903", "Ga 3.181 1.837 41.552", "N 3.181 1.837 43.500", "Ga 1.590 0.918 44.149", "N 1.590 0.918 46.097", "Ga 0.000 0.000 46.746", "N 0.000 0.000 48.694", "Ga 3.181 1.837 49.343", "N 3.181 1.837 51.292", "Ga 1.590 0.918 51.940", "N 1.590 0.918 53.889"]}, "run_times": ["r²SCAN relaxation of the perfect crystal, in the DFT code (2 atoms): 8 s on 8 vCPUs (AMD EPYC).", "r²SCAN relaxation of a fault, with single points of it and of the perfect crystal, in the DFT code (42 atoms): 198 s on 16 vCPUs (Intel Xeon).", "HSE06 single points on r²SCAN's structures, in the DFT code (42 atoms): 1,413 s on 16 vCPUs (Intel Xeon).", "PBEsol search for the perfect crystal's volume, in the DFT code (2 atoms): 4 s on 8 vCPUs (AMD EPYC).", "PBEsol single points on r²SCAN's structures, in the DFT code (42 atoms): 133 s on 16 vCPUs (Intel Xeon).", "LDA search for the perfect crystal's volume, in the DFT code (2 atoms): 5 s on 8 vCPUs (AMD EPYC).", "LDA single points on r²SCAN's structures, in the DFT code (42 atoms): 127 s on 16 vCPUs (Intel Xeon).", "TASK single points on r²SCAN's structures, in the DFT code (42 atoms): 85 s on 16 vCPUs (AMD EPYC)."]}